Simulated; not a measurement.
{"formula": "GaNH2", "space_group": "P3m1", "property": "refractive index and optical absorption", "method": {"name": "r²SCAN+rVV10 by independent particles, moved to HSE06's gap, without excitons, local fields, phonons or spin–orbit coupling", "program": "dft", "known_error": "In our tests on 54 crystals with direct gaps over 1.2 eV, it missed the refractive index measured below the gap by 3% on average, while Abbe numbers were about a quarter too high, and absorption near the edge was often only half the measured."}, "notes": ["Local fields would lower the index and the absorption most for light polarised perpendicular to its layers. In our tests on four layered semiconductors, that index less the one within the layers was 0.2 to 0.6 too high, so a large birefringence may be half the real one, and a small one many times too small or of the wrong sign.", "The remaining notes are on the crystal's structure and ground state.", "The gap in r²SCAN+rVV10 is typically 20 to 30% too narrow, by our tests."], "values": {"refractive_index_at_long_wavelengths": 1.83, "electronic_permittivity": 3.36, "refractive_index_at_589_nm": 1.86, "refractive_index_at_589_nm_by_polarisation": {"across c": 1.88, "along c": 1.82}, "birefringence_at_long_wavelengths": 0.051, "birefringence_at_589_nm": 0.059, "abbe_number": 38, "onset_of_direct_absorption_at_1_per_μm_eV": 4.92, "onset_above_band_gap_eV": 0.02, "onset_of_direct_absorption_at_10_per_μm_eV": 5.96, "direct_absorption_at_589_nm_per_μm": 0, "efficiency_of_an_ideal_solar_cell_0.5_μm_thick_by_direct_absorption_percent": 0.0}, "structure": {"cell": {"a": 3.183, "c": 4.639}, "sites": [["Ga", "1a", 0, 0, 0], ["N", "1b", "1/3", "2/3", 0.1388], ["H", "1a", 0, 0, 0.6624], ["H", "1b", "1/3", "2/3", 0.359]], "relaxed_in": "r²SCAN+rVV10", "starting_structure": "a calculated one from the Alexandria database"}, "ground_state": {"method": "r²SCAN+rVV10", "program": "dft", "energy_above_hull_meV_per_atom": 0, "magnetic_order": "none"}, "notes_on_the_results": {"notes": ["Every transition is moved up by 1.00 eV, which makes the least direct gap 4.90 eV, as in HSE06. That is also its band gap.", "The transition across r²SCAN+rVV10's least direct gap, at A, is allowed: its Kane energy 2|p|²/m is 7.45 eV, as a mean over polarisations (11 across c and 0.00 along c). That is summed over the 2 transitions within about 0.03 eV of the lowest.", "Some polarisation reaches 1 per μm at 4.91 eV, and at 5.88 eV all of them do, a spread of 0.97 eV. By axis, it is first reached at 4.91 eV across c and 5.88 eV along c.", "Up to 12 eV, the mean ε₂, smoothed by 0.1 eV, has peaks of 6.0 at 8.4 eV, 5.8 at 10.4 eV and 4.7 at 11.1 eV.", "The onsets share the error of HSE06's gap. In our tests on crystals other than halides to which it gave 4 to 6 eV, HSE06 missed 14 measured band gaps by 0.4 eV on average, nearly always too narrow, and 28 edges of absorption by as much, either way."]}, "run_times": {"this_property": ["HSE06 single point (4 atoms, 144 k-points): 6 s on 16 vCPUs (AMD EPYC).", "r²SCAN+rVV10 single point with independent-particle optics (4 atoms, 450 k-points, 21 bands, k·p interpolation between the k-points): 10 s on 4 vCPUs (Intel Xeon).", "r²SCAN+rVV10 single point with independent-particle optics (4 atoms, 450 k-points, 1 k-point for the optics, 7 empty bands): 6 s on 4 vCPUs (Intel Xeon).", "Together these used 2.7 vCPU-minutes."]}}